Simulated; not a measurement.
{"formula": "Ca3Zn9Si2", "space_group": "Immm", "property": "relaxed structure and formation energy", "method": {"name": "r²SCAN", "program": "dft", "known_error": "On alloys and other crystals with few anions or none in our tests, it missed measured formation enthalpies by 0.05 eV per atom and volumes by 1.5% on average. Its competing phases and elements may have used any of our builds. Put on one zero, their energies agreed within 0.13 meV per atom in nine of ten, but about one magnetic run in fifty ended in another state."}, "notes": ["A learned potential took the relaxation's first steps, and DFT finished it. No distortion of lower symmetry was looked for, except any that an order of spins or orbitals brings, so the crystal may be unstable against one.", "The hull is built from a list of measured and predicted phases of these elements, in the same method. Most of those were relaxed by a learned potential and then loosely by DFT, which in a few left the potential's cell as it was.", "The states at the Fermi level are averaged over about 0.1 eV.", "A label such as Ca1 counts that element's sites, in the structure's order.", "The formation energy is relative to fcc Ca, hcp Zn and diamond Si.", "Our list of phases has no other structure of this formula, so none was compared."], "structure": {"cell": {"a": 4.194, "b": 9.716, "c": 12.325}, "sites": [["Ca", "2a", 0, 0, 0], ["Ca", "4i", 0, 0, 0.3106], ["Zn", "2d", 0.5, 0, 0.5], ["Zn", "8l", 0, 0.28, 0.1327], ["Zn", "8l", 0, 0.3672, 0.3345], ["Si", "4h", 0, 0.216, 0.5]], "relaxed_in": "r²SCAN", "before_relaxation": {"source": "a calculated one from the Alexandria database", "space_group": "Immm", "cell": {"a": 4.286, "b": 9.813, "c": 12.405}, "sites": [["Ca", "2a", 0, 0, 0], ["Ca", "4i", 0, 0, 0.3118], ["Zn", "2d", 0.5, 0, 0.5], ["Zn", "8l", 0, 0.2801, 0.1324], ["Zn", "8l", 0, 0.3674, 0.3355], ["Si", "4h", 0, 0.2127, 0.5]]}}, "values": {"formation_energy_eV_per_atom": -0.234, "energy_above_hull_meV_per_atom": 126, "cohesive_energy_eV_per_atom": 2.29, "band_gap_eV": 0.0, "states_at_fermi_level_per_eV_per_atom": 0.37, "unenhanced_sommerfeld_coefficient_mJ_per_K2_per_mol_of_atoms": 0.87, "density_g_per_cm3": 5.06, "volume_Å3_per_atom": 17.94, "magnetic_order": "none", "dimensions_of_bonding": 3, "is_polar": false, "nearest_neighbours_Å": {"Zn–Si": 2.51, "Zn–Zn": 2.57, "Ca–Zn": 3.04}, "neighbours": {"Ca1": "12 Zn (4 at 3.17 and 8 at 3.20 Å) and 4 Si at 3.47 Å", "Ca2": "14 Zn at 3.04 to 3.58 Å and 2 Si at 3.14 Å", "Zn1": "4 Zn at 2.69 Å, 4 Si at 2.97 Å and 4 Ca at 3.14 Å [distorted cuboctahedron]", "Zn2": "4 Zn (2 at 2.57, 1 at 2.63 and 1 at 2.69 Å), 2 Si at 2.66 Å and 4 Ca (2 at 3.07, 1 at 3.17 and 1 at 3.49 Å) [1 more Zn at 3.27 Å]", "Zn3": "1 Si at 2.51 Å, 4 Zn (2 at 2.57, 1 at 2.58 and 1 at 2.63 Å) and 4 Ca (2 at 3.04 and 2 at 3.20 Å)", "Si": "8 Zn (2 at 2.51, 4 at 2.66 and 2 at 2.97 Å) and 4 Ca (2 at 3.14 and 2 at 3.47 Å)"}, "shortest_distances_of_other_pairs_Å": {"Ca–Ca": 3.83}, "lowest_mixture_of_other_formulas": [{"formula": "CaZnSi", "space_group": "P6_3/mmc", "share_of_atoms": 0.429, "formation_energy_eV_per_atom": -0.53, "structure_is_from": "the Materials Project"}, {"formula": "CaZn5", "space_group": "P6/mmm", "share_of_atoms": 0.318, "formation_energy_eV_per_atom": -0.263, "structure_is_from": "the Materials Project"}, {"formula": "Ca4Zn51", "space_group": "R-3", "share_of_atoms": 0.254, "formation_energy_eV_per_atom": -0.196, "structure_is_from": "the Materials Project"}], "energy_above_that_mixture_meV_per_atom": 126}, "notes_on_the_results": {"notes": ["No lower state came from starting with parallel spins."]}, "run_times": {"relaxation_and_ground_state": ["The learned potential PET-MAD, first guess at the structure, which DFT may not use (14 atoms): 14 s on 4 vCPUs (AMD EPYC).", "r²SCAN single point, 4 runs (14 atoms): from 11 s (135 k-points, light settings) to 27 s (135 k-points, spin-polarised, light settings) on 4 vCPUs (AMD EPYC), summing to 76 s.", "r²SCAN single point (14 atoms, 375 k-points): 11 s on 16 vCPUs (AMD EPYC).", "r²SCAN relaxation (14 atoms, 160 k-points, 6 steps): 11 s on 16 vCPUs (AMD EPYC).", "r²SCAN single point with band energies (14 atoms, 192 k-points, bands at 166 k-points): 18 s on 16 vCPUs (AMD EPYC).", "Together these used 17 vCPU-minutes."]}}